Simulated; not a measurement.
{"series": "The Ge–Pt system: Hall coefficients", "what_changes": "the structure, and the share of Pt where the formulas differ", "about": "These values are gathered from the members' own records, and the series may have further members that aren't given here. A pair of members is compared in the methods that have both. The methods disagree on it if two put it in opposite orders, each by more than any stated margin, and it's otherwise too close to tell if one is within that margin. Signs are counted likewise. A percentage is null where the mean size is within the margin. Agreement between methods doesn't show that they're right.", "quantities": [{"quantity": "the mean weak-field Hall coefficient at 295 K, for equal mean free paths, in 1e-10 m³/C", "methods_and_checks": ["Plane-wave PAW DFT, on perfect crystals at zero pressure, some of which may really be disordered, or stable only at another pressure or temperature. The main method is r²SCAN. Every method takes the main one's 0 K lattice. The transport is semiclassical, and the scattering isn't calculated: all states are assumed to have equal paths. The mean is a third of the Hall tensor's trace, and is negative for electrons. Our Hall coefficients missed their lab check, which was fixed beforehand for equal paths. In 15 nonmagnetic compounds at room temperature, two of them silicides and none an aluminide, the main method's differed from the measured ones by a median 59%, with one sign wrong, and 5 of 14 elements' signs were wrong too. For equal times the compounds' differed by 57%, with no sign wrong. With the phonons' own scattering they differed by 39%, with no sign wrong, in the 14 that gave a value. Most of the measurements are of films or were read off figures, and three doubtful ones were left out. Other studies of three of our worst misses, which we looked for only afterwards, differ from those used by up to tenfold and lie nearer to ours, so these figures may overstate our errors up to twofold."], "members": [{"member": "PtGe2 (Pnnm)", "r²SCAN": 5.64, "PBEsol": 5.55, "LAK": 5.66, "HSE06": 5.19, "r²SCAN with spin–orbit coupling": 6.75}, {"member": "PtGe (Pnma)", "note": "The mean Hall coefficient's sign depends on the scattering: r²SCAN's for equal paths is the opposite of that for equal times and the phonons' own scattering in r²SCAN, and so may be wrong. In r²SCAN its bands' parts of the mean Hall coefficient for equal paths nearly cancel, so unequal scattering could change even its sign.", "r²SCAN": -1.02, "PBEsol": -1.05, "LAK": -0.972, "HSE06": -1.03, "r²SCAN with spin–orbit coupling": -0.734}, {"member": "Pt3Ge2 (Cmcm)", "note": "For a field along at least one axis, the Hall coefficient's sign depends on the scattering.", "r²SCAN": -0.378, "PBEsol": -0.279, "LAK": -0.463, "HSE06": -0.698, "r²SCAN with spin–orbit coupling": -0.7}, {"member": "Pt2Ge (P-62m)", "note": "The mean Hall coefficient's sign depends on the scattering: r²SCAN's for equal paths is the opposite of that for equal times, and so may be wrong.", "r²SCAN": 3.05, "PBEsol": 2.98, "LAK": 3.05, "HSE06": 2.21, "r²SCAN with spin–orbit coupling": 2.13}, {"member": "Pt3Ge (I4/mcm)", "note": "Its lattice has imaginary harmonic phonons at 295 K in r²SCAN, of up to 6i meV. Whether the real crystal keeps this structure wasn't calculated. In r²SCAN its bands' parts of the mean Hall coefficient for equal paths nearly cancel, so unequal scattering could change even its sign.", "r²SCAN": -4.14, "PBEsol": -1.53, "LAK": -1.75, "HSE06": -8.87, "r²SCAN with spin–orbit coupling": 35.7}], "agreement": {"margin": 0.05, "all methods": {"on_each_member's_sign": {"agree": 4, "disagree": 1}, "on_each_pair's_order": {"agree": 5, "disagree": 4, "too_close_to_tell": 1}}, "PBEsol against r²SCAN": {"on_each_member's_sign": {"agree": 5, "disagree": 0}, "on_each_pair's_order": {"agree": 10, "disagree": 0}, "mean_difference": 0.504, "mean_absolute_difference_as_percent_of_the_mean_size": 20.4, "mean_absolute_difference_in_changes_between_members_as_percent_of_their_mean_size": 23.6}, "LAK against r²SCAN": {"on_each_member's_sign": {"agree": 5, "disagree": 0}, "on_each_pair's_order": {"agree": 10, "disagree": 0}, "mean_difference": 0.475, "mean_absolute_difference_as_percent_of_the_mean_size": 17.9, "mean_absolute_difference_in_changes_between_members_as_percent_of_their_mean_size": 21.2}, "HSE06 against r²SCAN": {"on_each_member's_sign": {"agree": 5, "disagree": 0}, "on_each_pair's_order": {"agree": 10, "disagree": 0}, "mean_difference": -1.27, "mean_absolute_difference_as_percent_of_the_mean_size": 44.6, "mean_absolute_difference_in_changes_between_members_as_percent_of_their_mean_size": 42.1}, "r²SCAN with spin–orbit coupling against r²SCAN": {"on_each_member's_sign": {"agree": 4, "disagree": 1}, "on_each_pair's_order": {"agree": 5, "disagree": 4, "too_close_to_tell": 1}, "mean_difference": 8.0, "mean_absolute_difference_as_percent_of_the_mean_size": 298.6, "mean_absolute_difference_in_changes_between_members_as_percent_of_their_mean_size": 351.0}}}, {"quantity": "the mean weak-field Hall coefficient at 295 K, for equal relaxation times, in 1e-10 m³/C", "methods_and_checks": ["Plane-wave PAW DFT, on perfect crystals at zero pressure, some of which may really be disordered, or stable only at another pressure or temperature. The main method is r²SCAN. Every method takes the main one's 0 K lattice. The transport is semiclassical, and the scattering isn't calculated: all states are assumed to have equal times. The mean is a third of the Hall tensor's trace, and is negative for electrons. Our Hall coefficients missed their lab check, which was fixed beforehand for equal paths. In 15 nonmagnetic compounds at room temperature, two of them silicides and none an aluminide, the main method's differed from the measured ones by a median 59%, with one sign wrong, and 5 of 14 elements' signs were wrong too. For equal times the compounds' differed by 57%, with no sign wrong. With the phonons' own scattering they differed by 39%, with no sign wrong, in the 14 that gave a value. Most of the measurements are of films or were read off figures, and three doubtful ones were left out. Other studies of three of our worst misses, which we looked for only afterwards, differ from those used by up to tenfold and lie nearer to ours, so these figures may overstate our errors up to twofold."], "members": [{"member": "PtGe2 (Pnnm)", "r²SCAN": 5.44, "PBEsol": 5.7, "LAK": 5.13, "HSE06": 4.5, "r²SCAN with spin–orbit coupling": 7.18}, {"member": "PtGe (Pnma)", "note": "The mean Hall coefficient's sign depends on the scattering: r²SCAN's for equal paths is the opposite of that for equal times and the phonons' own scattering in r²SCAN, and so may be wrong. In r²SCAN its bands' parts of the mean Hall coefficient for equal paths nearly cancel, so unequal scattering could change even its sign.", "r²SCAN": 0.464, "PBEsol": 0.571, "LAK": 0.458, "HSE06": 0.193, "r²SCAN with spin–orbit coupling": 0.974}, {"member": "Pt3Ge2 (Cmcm)", "note": "For a field along at least one axis, the Hall coefficient's sign depends on the scattering.", "r²SCAN": -0.89, "PBEsol": -0.842, "LAK": -0.95, "HSE06": -0.947, "r²SCAN with spin–orbit coupling": -0.983}, {"member": "Pt2Ge (P-62m)", "note": "The mean Hall coefficient's sign depends on the scattering: r²SCAN's for equal paths is the opposite of that for equal times, and so may be wrong.", "r²SCAN": -0.266, "PBEsol": -0.584, "LAK": -0.025, "HSE06": -0.778, "r²SCAN with spin–orbit coupling": -1.02}, {"member": "Pt3Ge (I4/mcm)", "note": "Its lattice has imaginary harmonic phonons at 295 K in r²SCAN, of up to 6i meV. Whether the real crystal keeps this structure wasn't calculated. In r²SCAN its bands' parts of the mean Hall coefficient for equal paths nearly cancel, so unequal scattering could change even its sign.", "r²SCAN": -7.59, "PBEsol": -5.32, "LAK": -11.0, "HSE06": -9.34, "r²SCAN with spin–orbit coupling": -6.42}], "agreement": {"margin": 0.05, "all methods": {"on_each_member's_sign": {"agree": 4, "disagree": 0, "too_close_to_tell": 1}, "on_each_pair's_order": {"agree": 9, "disagree": 0, "too_close_to_tell": 1}}, "PBEsol against r²SCAN": {"on_each_member's_sign": {"agree": 5, "disagree": 0}, "on_each_pair's_order": {"agree": 10, "disagree": 0}, "mean_difference": 0.473, "mean_absolute_difference_as_percent_of_the_mean_size": 20.5, "mean_absolute_difference_in_changes_between_members_as_percent_of_their_mean_size": 19.7}, "LAK against r²SCAN": {"on_each_member's_sign": {"agree": 4, "disagree": 0, "too_close_to_tell": 1}, "on_each_pair's_order": {"agree": 10, "disagree": 0}, "mean_difference": -0.709, "mean_absolute_difference_as_percent_of_the_mean_size": 27.5, "mean_absolute_difference_in_changes_between_members_as_percent_of_their_mean_size": 27.7}, "HSE06 against r²SCAN": {"on_each_member's_sign": {"agree": 5, "disagree": 0}, "on_each_pair's_order": {"agree": 10, "disagree": 0}, "mean_difference": -0.706, "mean_absolute_difference_as_percent_of_the_mean_size": 24.1, "mean_absolute_difference_in_changes_between_members_as_percent_of_their_mean_size": 14.8}, "r²SCAN with spin–orbit coupling against r²SCAN": {"on_each_member's_sign": {"agree": 5, "disagree": 0}, "on_each_pair's_order": {"agree": 9, "disagree": 0, "too_close_to_tell": 1}, "mean_difference": 0.515, "mean_absolute_difference_as_percent_of_the_mean_size": 29.1, "mean_absolute_difference_in_changes_between_members_as_percent_of_their_mean_size": 22.8}}}, {"quantity": "the mean weak-field Hall coefficient at 295 K, for the phonons' own scattering, in 1e-10 m³/C", "methods_and_checks": ["Plane-wave PAW DFT, on perfect crystals at zero pressure, some of which may really be disordered, or stable only at another pressure or temperature. The main method is r²SCAN. The linearised Boltzmann equation was solved at 295 K, at each functional's own 0 K lattice and without spin–orbit coupling, with harmonic phonons and their couplings from density-functional perturbation theory. It leaves out thermal expansion, anharmonicity, defects and all other scattering. The mean is a third of the Hall tensor's trace, and is negative for electrons. Our Hall coefficients missed their lab check, which was fixed beforehand for equal paths. In 15 nonmagnetic compounds at room temperature, two of them silicides and none an aluminide, the main method's differed from the measured ones by a median 59%, with one sign wrong, and 5 of 14 elements' signs were wrong too. For equal times the compounds' differed by 57%, with no sign wrong. With the phonons' own scattering they differed by 39%, with no sign wrong, in the 14 that gave a value. Most of the measurements are of films or were read off figures, and three doubtful ones were left out. Other studies of three of our worst misses, which we looked for only afterwards, differ from those used by up to tenfold and lie nearer to ours, so these figures may overstate our errors up to twofold."], "members": [{"member": "PtGe2 (Pnnm)", "r²SCAN": 6.2}, {"member": "PtGe (Pnma)", "r²SCAN": 0.497}, {"member": "Pt3Ge (I4/mcm)", "note": "Its lattice has imaginary harmonic phonons at 295 K in r²SCAN, of up to 6i meV. Whether the real crystal keeps this structure wasn't calculated. There's no value in r²SCAN."}]}, {"quantity": "the transverse magnetoresistance at 295 K, in 10 T and for a path of 10 nm, in %", "methods_and_checks": ["Plane-wave PAW DFT, on perfect crystals at zero pressure, some of which may really be disordered, or stable only at another pressure or temperature. The main method is r²SCAN. Every method takes the main one's 0 K lattice. The transport is semiclassical, and the scattering isn't calculated: all states are assumed to have equal paths. It's a mean over three axes at right angles, and has no lab check."], "members": [{"member": "PtGe2 (Pnnm)", "r²SCAN": 1.8, "PBEsol": 1.8, "LAK": 1.8, "HSE06": 1.8, "r²SCAN with spin–orbit coupling": 2.0}, {"member": "PtGe (Pnma)", "r²SCAN": 1.2, "PBEsol": 1.2, "LAK": 1.2, "HSE06": 1.2, "r²SCAN with spin–orbit coupling": 1.4}, {"member": "Pt3Ge2 (Cmcm)", "r²SCAN": 1.6, "PBEsol": 1.6, "LAK": 1.7, "HSE06": 1.6, "r²SCAN with spin–orbit coupling": 1.5}, {"member": "Pt2Ge (P-62m)", "r²SCAN": 1.6, "PBEsol": 1.6, "LAK": 1.7, "HSE06": 1.6, "r²SCAN with spin–orbit coupling": 1.5}, {"member": "Pt3Ge (I4/mcm)", "note": "Its lattice has imaginary harmonic phonons at 295 K in r²SCAN, of up to 6i meV. Whether the real crystal keeps this structure wasn't calculated.", "r²SCAN": 3.9, "PBEsol": 3.9, "LAK": 4.3, "HSE06": 4.6, "r²SCAN with spin–orbit coupling": 4.2}], "agreement": {"margin": 0.01, "all methods": {"on_each_member's_sign": {"agree": 5, "disagree": 0}, "on_each_pair's_order": {"agree": 9, "disagree": 0, "too_close_to_tell": 1}}, "PBEsol against r²SCAN": {"on_each_member's_sign": {"agree": 5, "disagree": 0}, "on_each_pair's_order": {"agree": 9, "disagree": 0, "too_close_to_tell": 1}, "mean_difference": 0.0, "mean_absolute_difference_as_percent_of_the_mean_size": 0.0, "mean_absolute_difference_in_changes_between_members_as_percent_of_their_mean_size": 0.0}, "LAK against r²SCAN": {"on_each_member's_sign": {"agree": 5, "disagree": 0}, "on_each_pair's_order": {"agree": 9, "disagree": 0, "too_close_to_tell": 1}, "mean_difference": 0.12, "mean_absolute_difference_as_percent_of_the_mean_size": 5.9, "mean_absolute_difference_in_changes_between_members_as_percent_of_their_mean_size": 16.1}, "HSE06 against r²SCAN": {"on_each_member's_sign": {"agree": 5, "disagree": 0}, "on_each_pair's_order": {"agree": 9, "disagree": 0, "too_close_to_tell": 1}, "mean_difference": 0.14, "mean_absolute_difference_as_percent_of_the_mean_size": 6.9, "mean_absolute_difference_in_changes_between_members_as_percent_of_their_mean_size": 25.0}, "r²SCAN with spin–orbit coupling against r²SCAN": {"on_each_member's_sign": {"agree": 5, "disagree": 0}, "on_each_pair's_order": {"agree": 9, "disagree": 0, "too_close_to_tell": 1}, "mean_difference": 0.1, "mean_absolute_difference_as_percent_of_the_mean_size": 8.9, "mean_absolute_difference_in_changes_between_members_as_percent_of_their_mean_size": 19.6}}}]}